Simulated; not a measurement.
{"formula": "Mg2Cd2Te3Se", "space_group": "C2", "property": "surface energy and band edges", "of": {"face": "(1 1 -1)", "terminations": ["Mg, with Te at 0.10 Å beneath it as cut", "MgCdTeSe, with CdTe at 2.18 Å beneath it as cut"]}, "method": {"name": "r²SCAN+rVV10 on a slab, with HSE06 for the band edges that are marked so", "program": "dft", "known_error": "In our tests on ten faces, ionisation energies were on average 0.4 eV off in HSE06 and 0.8 in r²SCAN, and up to 1.1 and 1.7 too low (MgO), and seven faces' affinities 0.3 and 0.4 eV off on average, and up to 0.9 and 1.2; the surface energy is untested."}, "notes": ["The cut breaks 3.5 Cd–Te (2.81 to 2.83 Å), 1.7 Mg–Se (2.57 Å) and 1.7 Mg–Te (2.77 Å) bonds per nm², for the two new faces together.", "The slab's two sides differ, so its energy and stress are their means, and any pair of numbers is in the order of the terminations.", "The slab is bare and stoichiometric. A learned potential (PET-OMat) chose its cut and starting positions, from which r²SCAN+rVV10 relaxed it, with its middle held. A reconstruction may have been missed.", "The remaining notes are on the crystal's structure and ground state.", "The gap in r²SCAN+rVV10 is typically 20 to 30% too narrow, by our tests.", "With spin–orbit coupling a gap in r²SCAN+rVV10 is usually too narrow, so it needn't be nearer the real one than the gap without."], "caution": "Some of these results are doubtful; see the notes after them.", "values": {"mean_surface_energy_J_per_m2": 0.46, "ionisation_energy_eV": [5.86, 5.94], "electron_affinity_eV": [3.89, 3.97], "ionisation_energy_hse06_eV": [6.1, 6.17], "electron_affinity_hse06_eV": [3.77, 3.84], "mean_tensile_surface_stress_averaged_over_directions_N_per_m": 0.2, "outer_atoms_move_out_from_slab_middle_A": [{"Mg": -0.65}, {"Te": 0.2, "Mg": -0.46, "Cd": -0.52, "Se": 0.11}]}, "structure": {"cell": {"a": 14.217, "b": 6.359, "c": 6.354, "beta": 116.51}, "sites": [["Mg", "4c", 0.1182, 0, 0.3837], ["Cd", "4c", 0.1219, 0.5252, 0.8632], ["Te", "2a", 0, 0.2572, 0], ["Te", "4c", 0.2498, 0.2652, 0.7406], ["Se", "2b", 0, 0.77, 0.5]], "relaxed_in": "r²SCAN+rVV10", "starting_structure": "a calculated one from the Open Quantum Materials Database", "slab": {"atoms": 40, "thickness_A": 22.5, "surface_cell": {"a": 7.79, "b": 7.79, "gamma": 109.5}}}, "ground_state": {"method": "r²SCAN+rVV10", "program": "dft", "energy_above_hull_meV_per_atom": 42, "magnetic_order": "none"}, "notes_on_the_results": {"notes": ["Those differ slightly, which adds to the error of any difference between the runs, and can by itself fail a check.", "The values leave out spin–orbit coupling, which takes the crystal's gap from 1.96 to 1.76 eV, and can move both band edges.", "Another cut of this face gives 0.44 J/m², as the mean of its two sides."]}, "run_times": {"this_property": ["The learned potential PET-OMat, first guess at the structure, which DFT may not use (8 atoms): 13 s on 4 vCPUs (Intel Xeon).", "The learned potential PET-OMat, screening and relaxations of candidate slabs, 3 runs (at most 128 atoms): from 60 s (1 face) to 4.7 min (15 faces) on 16 vCPUs (AMD EPYC), summing to 6.8 min.", "r²SCAN+rVV10 relaxation in a fixed cell, 4 runs (cell with vacuum): from 80 s (24 atoms, 9 k-points, 4 steps) to 3.6 min (40 atoms, 3 k-points, 5 steps) on 4 vCPUs (Intel Xeon), summing to 8.6 min.", "r²SCAN+rVV10 relaxation in a fixed cell, 2 runs (cell with vacuum, 5 steps): 48 s (64 atoms, 3 k-points) and 72 s (40 atoms, 9 k-points) on 16 vCPUs.", "r²SCAN+rVV10 single point, 12 runs: from 12 s (8 atoms, 88 k-points) to 8.0 min (40 atoms, 9 k-points, cell with vacuum) on 4 vCPUs, summing to 20 min.", "r²SCAN+rVV10 single point (64 atoms, 8 k-points, cell with vacuum): 5 s on one H100 GPU.", "r²SCAN+rVV10 single point with band energies, 4 runs (cell with vacuum): from 43 s (24 atoms, 16 k-points, bands at 20 k-points) to 3.0 min (64 atoms, 8 k-points, bands at 14 k-points) on 16 vCPUs (AMD EPYC), summing to 6.4 min.", "HSE06 single point (8 atoms, 32 k-points): 27 s on 16 vCPUs (Intel Xeon).", "r²SCAN+rVV10 single point with band energies (8 atoms, 32 k-points, bands at 1 k-point): 11 s on 4 vCPUs (Intel Xeon Platinum 8488C).", "r²SCAN+rVV10 single point, 3 runs (cell with vacuum): from 19 s (16 atoms, 4 k-points) to 43 s (40 atoms, 2 k-points) on 4 vCPUs (AMD EPYC), summing to 92 s.", "r²SCAN+rVV10 single point, 2 runs (cell with vacuum): 25 s (24 atoms, 16 k-points) and 33 s (40 atoms, 9 k-points) on 16 vCPUs (AMD EPYC).", "HSE06 single point, 3 runs (cell with vacuum): from 24 s (16 atoms, 4 k-points) to 67 s (40 atoms, 2 k-points) on 16 vCPUs (AMD EPYC), summing to 2.4 min.", "HSE06 single point (24 atoms, 4 k-points, cell with vacuum): 6.6 min on 16 vCPUs (AMD EPYC).", "r²SCAN+rVV10 relaxation in a fixed cell, 2 runs (9 k-points, cell with vacuum): 29 s (24 atoms, 5 steps) and 68 s (40 atoms, 6 steps) on 16 vCPUs (AMD EPYC).", "Together these used 9.3 vCPU-hours and 5 s of an H100.", "These runs were for 4 cuts of its faces together."]}}